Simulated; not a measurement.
{"formula": "Pd6AuZn5", "space_group": "Immm", "property": "Mössbauer parameters", "of": {"nucleus": "197Au"}, "method": {"name": "r²SCAN", "program": "dft", "known_error": "Those of linear gold(I) were 11 to 38% too small, and those of square-planar gold(III) up to 1.9 mm/s off, most of all where the measured one is near zero."}, "notes": ["Spin–orbit coupling is left out, which can move the gradients at and beside Au. In our tests it moved some heavy elements' by next to nothing, and Bi's in Bi₂Se₃ by over half."], "structure": {"cell": {"a": 4.119, "b": 6.846, "c": 12.203}, "sites": [["Pd", "4g", 0, 0.2742, 0], ["Pd", "8l", 0, 0.2337, 0.3291], ["Au", "2b", 0, 0.5, 0.5], ["Zn", "2c", 0.5, 0.5, 0], ["Zn", "4i", 0, 0, 0.1568], ["Zn", "4j", 0.5, 0, 0.3266]], "relaxed_in": "r²SCAN", "starting_structure": "a calculated one from the Alexandria database"}, "values": {"sites": {"Au": {"isomer_shift_mm_per_s": null, "quadrupole_splitting_mm_per_s": -0.78, "Vzz_1e21_V_per_m2": -7.3, "asymmetry": 0.06, "Vzz_axis": "along b"}}}, "ground_state": {"method": "r²SCAN", "program": "dft", "energy_above_hull_meV_per_atom": 0, "magnetic_order": "none"}, "notes_on_the_results": {"notes": ["The parameters are for atoms at rest. Velocities are for the γ ray of 77.3 keV. The splitting has the sign of eQVzz, for the ground level's tabulated quadrupole moment Q of +547 mb (Stone, IAEA, INDC(NDS)-0833, 2021).", "At Au the isomer shift comes out as +1.48 mm/s.", "By Löwdin's projections in the DFT code, Au's d orbitals hold 9.77 electrons, and dxy + dx²−y² − (dxz + dyz)/2 − dz² is +0.01, with z along the axis of Vzz. These counts move charge from anions to cations, so they compare only between sites with like neighbours, and to about 0.03 electron. A positive imbalance makes Vzz more positive, but uneven p orbitals, which aren't counted, often outweigh it.", "The isomer shift is against a source in Pt, from the density at the nucleus by a straight line that is fitted to the measured shifts of 12 sites. It misses those by nearly a fifth of their range, so the shift isn't given as a value."]}, "run_times": {"this_property": ["r²SCAN single point with electric field gradients (12 atoms, 1,080 k-points): 59 s on 4 vCPUs (Intel Xeon).", "r²SCAN single point with electric field gradients on a coarser k-mesh as a check (12 atoms, 480 k-points): 16 s on 4 vCPUs (Intel Xeon).", "r²SCAN single point (12 atoms, 480 k-points): 42 s on 4 vCPUs (AMD EPYC).", "Together these used 7.8 vCPU-minutes."]}}